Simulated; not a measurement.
{"formula": "Al2MoF9", "space_group": "P-3m1", "property": "band gap", "method": {"name": "HSE06, without phonons or spin–orbit coupling", "program": "dft", "known_error": "In our one test on a magnet of a 4d or 5d metal HSE06's gap was about 2 eV wider than the measured one, and in 44 magnetic insulators of 3d metals it missed by 0.7 eV on average."}, "notes": ["Whether the gap is direct is judged in the zone of the magnetic cell, which is twice as large as the crystal's primitive cell and folds its bands.", "Excitations within a partly filled d shell can absorb light far below this gap.", "An atomic sphere holds only a third to three quarters of a 4d or 5d ion's spin.", "The remaining notes are on the crystal's structure and ground state.", "The gap in r²SCAN+U may be too narrow, but a U on Mo or W can also open a gap in a crystal that is really a metal.", "r²SCAN+U can choose the wrong magnetic order, or give one to a crystal that really has none."], "values": {"band_gap_eV": 4.6, "gap_type": "indirect", "least_direct_gap_eV": 4.66, "sizes_of_the_largest_moments_within_atomic_spheres_μB": {"Mo": 1.75}}, "structure": {"cell": {"a": 5.275, "c": 6.665}, "sites": [["Al", "2d", "1/3", "2/3", 0.3507], ["Mo", "1a", 0, 0, 0], ["F", "3f", 0.5, 0, 0.5], ["F", "6i", 0.1753, 0.8247, 0.1913]], "relaxed_in": "r²SCAN+U (U = 2.7 eV on Mo)", "starting_structure": "a calculated one, made by putting other elements into a structure from the Materials Project or the Crystallography Open Database and relaxing it with the learned potential PET-OMat"}, "ground_state": {"method": "r²SCAN+U", "program": "dft", "energy_above_hull_meV_per_atom": 32, "band_gap_eV": 4.98, "magnetic_order": "antiferromagnetic"}, "run_times": {"this_property": ["HSE06 single point with band energies (24 atoms, 18 k-points, bands at 6 k-points, spin-polarised): 29 s on 16 vCPUs (AMD EPYC).", "PBEsol+U single point (24 atoms, 12 k-points, spin-polarised): 13 s on 4 vCPUs (AMD EPYC).", "HSE06 single point (24 atoms, 18 k-points, spin-polarised): 1.8 min on 16 vCPUs (AMD EPYC).", "Together these used 37 vCPU-minutes."]}}